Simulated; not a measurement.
{"formula": "ScMg2Au", "space_group": "P4mm", "property": "electric field gradients and quadrupole couplings", "method": {"name": "r²SCAN", "program": "dft", "known_error": "These runs use's own PAW data, which differ from the ground state's."}, "notes": ["The gradients are for atoms at rest. Vzz is the tensor's principal value of largest size. A coupling is the size of eQVzz/h, for the isotope's tabulated quadrupole moment Q (Stone, IAEA, INDC(NDS)-0833, 2021). A site's number counts its element's sites in the structure's order.", "Spin–orbit coupling is left out, which can move the gradients at and beside Au. In our tests it moved some heavy elements' by next to nothing, and Bi's in Bi₂Se₃ by over half."], "caution": "Some of these results are doubtful; see the notes after them.", "structure": {"cell": {"a": 3.45, "c": 6.875}, "sites": [["Sc", "1a", 0, 0, 0], ["Mg", "1a", 0, 0, 0.4472], ["Mg", "1b", 0.5, 0.5, 0.7103], ["Au", "1b", 0.5, 0.5, 0.2148]], "relaxed_in": "r²SCAN", "starting_structure": "a calculated one from the Alexandria database"}, "values": {"sites": {"Sc": {"Vzz_1e21_V_per_m2": 0.6, "asymmetry": 0.0, "isotope": "45Sc", "quadrupole_coupling_size_MHz": 3.2, "highest_NQR_line_MHz": 0.686}, "Mg1": {"Vzz_1e21_V_per_m2": -0.29, "asymmetry": 0.0, "isotope": "25Mg", "quadrupole_coupling_size_MHz": 1.38, "highest_NQR_line_MHz": 0.414}, "Mg2": {"Vzz_1e21_V_per_m2": 0.86, "asymmetry": 0.0, "isotope": "25Mg", "quadrupole_coupling_size_MHz": 4.12, "highest_NQR_line_MHz": 1.23}, "Au": {"Vzz_1e21_V_per_m2": -9.29, "asymmetry": 0.0, "Vzz_axis": "along c", "isotope": "197Au", "quadrupole_coupling_size_MHz": 123, "highest_NQR_line_MHz": 61.4}}}, "ground_state": {"method": "r²SCAN", "program": "dft", "energy_above_hull_meV_per_atom": 86, "magnetic_order": "none"}, "notes_on_the_results": {"notes": ["By Löwdin's projections in the DFT code, Au's d orbitals hold 9.68 electrons, and dxy + dx²−y² − (dxz + dyz)/2 − dz² is 0.00, with z along the axis of Vzz. These counts move charge from anions to cations, so they compare only between sites with like neighbours, and to about 0.03 electron. A positive imbalance makes Vzz more positive, but uneven p orbitals, which aren't counted, often outweigh it.", "The gradient at Au is less sure than the known error says. Those of linear gold(I) were 11 to 38% too small, and those of square-planar gold(III) up to 1.9 mm/s off, most of all where the measured one is near zero.", "At Sc, Mg1 and Mg2, a coarser mesh of k-points may change the gradient by up to a quarter, or by 0.04 × 10²¹ V/m² where it is small."]}, "run_times": {"this_property": ["r²SCAN single point with electric field gradients (4 atoms, 12,288 k-points): 2.2 min on 4 vCPUs (Intel Xeon).", "r²SCAN single point with electric field gradients on a coarser k-mesh as a check (4 atoms, 4,624 k-points): 56 s on 4 vCPUs (Intel Xeon).", "r²SCAN single point (4 atoms, 2,560 k-points): 41 s on 4 vCPUs (Intel Xeon).", "Together these used 15 vCPU-minutes."]}}